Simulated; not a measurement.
{"formula": "MgV4S8", "space_group": "P-1", "property": "effective masses", "method": {"name": "r²SCAN without spin–orbit coupling or phonons, as the bare bands' conductivity masses, averaged over each edge's carriers at 300 K", "program": "The DFT code and BoltzTraP2 26.3.1"}, "notes": ["A carrier's mass is the harmonic mean over directions.", "The distance to the next band is the least at one k-point, among the states within 0.1 eV of the edge.", "A density-of-states mass is that of one band with both spins which would hold as many carriers.", "The moments are held in their order, which a real crystal may have lost at 300 K. Another order, even of nearly the same energy, can halve or double a heavy mass.", "Coordinates of k are in the reciprocal axes of the conventional cell.", "The remaining notes are on the crystal's structure and ground state.", "r²SCAN can choose the wrong magnetic order, or give one to a crystal that really has none."], "caution": "Some of these results are doubtful; see the notes after them.", "values": {"electron_mass_mₑ": 5.0, "electron_masses_by_direction_mₑ": {"at 18° from the normal to the ac plane": 2.6, "at 25° from [101]": 6.1, "at 21° from c": 20}, "electron_density_of_states_mass_mₑ": 5.4, "effective_density_of_conduction_states_at_300_K_per_cm3": 3.1e+20, "conduction_bottom_at": "near k = (0.24, −0.13, 0.11)", "distance_to_the_next_conduction_band_of_its_spin_eV": 0.01, "distance_to_the_conduction_bottom_of_the_other_spin_eV": 0.29, "hole_mass_mₑ": 1.4, "hole_masses_by_direction_mₑ": {"at 17° from the normal to the bc plane": 0.76, "at 25° from the normal to the ac plane": 2.1, "at 19° from c": 3.2}, "hole_density_of_states_mass_mₑ": 0.92, "effective_density_of_valence_states_at_300_K_per_cm3": 2.2e+19, "valence_top_at": "zone-boundary point k = (0, 0, 0.5)", "distance_to_the_next_valence_band_of_its_spin_eV": 0.35, "distance_to_the_valence_top_of_the_other_spin_eV": 0.34}, "structure": {"cell": {"a": 6.712, "b": 6.751, "c": 6.907, "alpha": 102.5, "beta": 105.32, "gamma": 119.77}, "sites": [["Mg", "1a", 0, 0, 0], ["V", "2i", 0.2194, 0.7261, 0.5014], ["V", "2i", 0.2565, 0.2943, 0.5147], ["S", "2i", 0.192, 0.0254, 0.7208], ["S", "2i", 0.2111, 0.5485, 0.7561], ["S", "2i", 0.2924, 0.4737, 0.2612], ["S", "2i", 0.3142, 0.998, 0.3037]], "relaxed_in": "r²SCAN", "starting_structure": "a calculated one from the Alexandria database"}, "ground_state": {"method": "r²SCAN", "program": "dft", "energy_above_hull_meV_per_atom": 7, "magnetic_order": "ferromagnetic"}, "notes_on_the_results": {"notes": ["HSE06 puts the conduction bottom at zone-boundary point k = (0, 0, 0.5), so the electrons' masses may differ from these.", "HSE06 puts the valence top at Γ, so the holes' masses may differ from these.", "The gap of these bands, 0.26 eV, is well under HSE06's, 0.96, but HSE06 can overstate the gaps of such compounds, so either may be the nearer.", "The real crystal may be a metal, without these band edges.", "The remaining notes are on the crystal's structure and ground state.", "The crystal's relaxation began in space group C2/m with 13 atoms in the primitive cell, and didn't keep that symmetry.", "Calculated moments can open a gap as narrow as this crystal's in one that is really a metal, as r²SCAN's do in TaSe₂, though a real gap may also be wider."], "on_the_method": {"known_error": "We have no test on magnets or on bands as narrow as its electrons', whose masses depend strongly on the functional, and whose real carriers often hop as small polarons."}}, "run_times": {"this_property": ["r²SCAN single point with band energies, 6 runs (13 atoms, 180 k-points, spin-polarised): from 15 s (bands at 1 k-point) to 53 s (bands at 320 k-points) on 16 vCPUs (AMD EPYC), summing to 3.0 min.", "BoltzTraP2, band interpolation and Boltzmann transport (13 atoms, 13 bands, 641 irreducible k-points): 11 s on 4 vCPUs (Intel Xeon).", "Together these used 50 vCPU-minutes."]}}